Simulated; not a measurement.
{"formula": "Sc2Au6Zn", "space_group": "P4_2/mnm", "property": "plasma frequency and Fermi velocity", "method": {"name": "r²SCAN", "program": "The DFT code and BoltzTraP2 26.3.1", "known_error": "In our tests on 28 metals, its plasma frequencies missed the measured ones by 13% in the median and were mostly too high, most of all in the magnets Fe and FeSn, at 1.7 and 2.6 times the measured."}, "notes": ["BoltzTraP2 interpolated the bands from 462 irreducible k-points. The sums over the Fermi surface are at 300 K, without spin–orbit coupling. The plasma frequency is Drude's, unscreened. All electrons are taken to have one mean free path λ, which isn't calculated. Correlations that make electrons heavier are left out."], "structure": {"cell": {"a": 8.648, "c": 4.24}, "sites": [["Sc", "4f", 0.3083, 0.3083, 0], ["Au", "4g", 0.3628, 0.6372, 0], ["Au", "8i", 0.0222, 0.6723, 0], ["Zn", "2a", 0, 0, 0]], "relaxed_in": "r²SCAN", "starting_structure": "a calculated one from the Alexandria database"}, "values": {"plasma_frequency_eV": 4.01, "rms_fermi_velocity_1e5_m_per_s": 5.58, "resistivity_times_mean_free_path_1e-16_ohm_m2": 18.4, "lowest_plasma_frequency_eV": 3.77, "highest_plasma_frequency_eV": 4.45, "resistivity_times_mean_free_path_along_best_axis_1e-16_ohm_m2": 16.3, "resistivity_times_mean_free_path_along_worst_axis_1e-16_ohm_m2": 19.6}, "ground_state": {"method": "r²SCAN", "program": "dft", "energy_above_hull_meV_per_atom": 43, "magnetic_order": "none"}, "notes_on_the_results": {"notes": ["The plasma frequency is 3.77 eV in the ab plane and 4.45 along c, with a root mean square of 4.01. On their own k-mesh, these sums have 0.35 states per eV and atom at the Fermi level.", "The resistivity times λ is 19.6 × 10⁻¹⁶ Ω m² in the ab plane and 16.3 along c, with a harmonic mean of 18.4."]}, "run_times": {"this_property": ["r²SCAN single point with band energies, 7 runs (18 atoms, 160 k-points): from 16 s (bands at 36 k-points) to 91 s (bands at 320 k-points) on 16 vCPUs, summing to 4.2 min.", "BoltzTraP2, band interpolation and Boltzmann transport, 4 runs (18 atoms, 8 bands): from 6 s (36 irreducible k-points) to 9 s (462 irreducible k-points) on 4 vCPUs (AMD EPYC), summing to 30 s.", "Together these used 69 vCPU-minutes."]}}